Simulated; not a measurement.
{"formula": "ZnCo(PO4)(OH)", "space_group": "P-1", "property": "Bader charges", "method": {"name": "r²SCAN+U (U = 2.3 eV on Co), with Bader's analysis of the density", "program": "our DFT code", "known_error": "In our tests on over 100 crystals, our DFT code's and VASP's mean charges of an element differed by 0.01 e in the median, and by about 0.3 e at most, in perchlorates, where our DFT code's match a calculation with all the electrons."}, "notes": ["Sites are numbered by element in the order of the structure's list, and are given only where an element's atoms differ by 0.05 e or more.", "A Bader charge is not an oxidation state: in a salt it's usually smaller, and in an alloy it also counts how the atoms share the space.", "Our own script averages the atoms' charges, and gives any maximum of the density on a bond between two like atoms of a non-metal or metalloid to those atoms.", "The remaining notes are on the crystal's structure and ground state.", "In our tests on oxides, the gap in r²SCAN with a U missed measured ones by 0.5 eV on average, and was about as often too wide as too narrow.", "r²SCAN+U can choose the wrong magnetic order, or give one to a crystal that really has none."], "values": {"mean_charges_e": {"Zn": 1.39, "Co": 1.47, "H": 0.62, "P": 3.88, "O": -1.47}, "charges_of_unlike_sites_e": {"O1": -1.28, "O2": -1.54, "O3": -1.54, "O4": -1.52, "O5": -1.5}, "mean_basin_volumes_Å3": {"Zn": 11.2, "Co": 9.3, "H": 2.0, "P": 2.8, "O": 15.3}}, "structure": {"cell": {"a": 5.27, "b": 5.581, "c": 7.371, "alpha": 94.79, "beta": 100.01, "gamma": 92.91}, "sites": [["Zn", "2i", 0.3878, 0.292, 0.3655], ["Co", "1a", 0, 0, 0], ["Co", "1c", 0, 0.5, 0], ["H", "2i", 0.0922, 0.7573, 0.7196], ["P", "2i", 0.4444, 0.2019, 0.7821], ["O", "2i", 0.0523, 0.2742, 0.2179], ["O", "2i", 0.2577, 0.2501, 0.9163], ["O", "2i", 0.2737, 0.774, 0.1168], ["O", "2i", 0.379, 0.9494, 0.6784], ["O", "2i", 0.4122, 0.3902, 0.6356]], "relaxed_in": "r²SCAN+U (U = 2.3 eV on Co)", "starting_structure": "a calculated one from the Materials Project"}, "ground_state": {"method": "r²SCAN+U", "program": "our DFT code", "energy_above_hull_meV_per_atom": 0, "magnetic_order": "antiferromagnetic"}, "notes_on_the_results": {"notes": ["The basins leave out 4% of the cell, where the density is under 0.001 electrons per bohr³."]}, "run_times": {"this_property": ["Our DFT code, r²SCAN+U single point with Bader charges (36 atoms, 112 k-points, spin-polarised): 91 s on 16 vCPUs (AMD EPYC)."]}}